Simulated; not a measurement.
{"series": "The ions of HfCl2Brₙ, in the gas", "what_changes": "the number of Br ligands, n", "about": "These values are gathered from the members' own records, and the series may have further members that aren't given here. A pair of members is compared in the methods that have both. The methods disagree on it if two put it in opposite orders, each by more than any stated margin, and it's otherwise too close to tell if one is within that margin. Signs are counted likewise. A percentage is null where the mean size is within the margin. Agreement between methods doesn't show that they're right.", "quantities": [{"quantity": "the vertical ionisation energy, in eV", "methods_and_checks": ["Single points in PySCF, in a triple-zeta basis with diffuse functions (quadruple zeta for CCSD(T)), on ωB97X-D3(BJ) structures, with a shared spin–orbit shift and, unless the value is vertical, zero-point energy. A member may never have been made. The check that follows covers only the members that are marked as within it. On 24 measured vertical ionisation energies of transition metals' compounds (d⁰ and d¹⁰ halides and oxides, metallocenes and two carbonyls), ωB97M-V is off by a mean of 0.22 eV (2.3%), which passes the limit of 5% that was set beforehand, as do its trends."], "members": [{"member": "HfCl2", "note": "In the reference determinant of CCSD(T), HfCl2 is a mixture of spins (⟨S²⟩ is 0.51, against 0.00 for a pure singlet), which makes CCSD(T) and B2GP-PLYP-D3(BJ) less sure.", "ωB97M-V": 8.28, "PBE0-D3(BJ)": 8.09, "r²SCAN-D4": 8.15, "B2GP-PLYP-D3(BJ)": 8.03, "CCSD(T)": 8.15}, {"member": "HfCl2Br", "ωB97M-V": 7.97, "PBE0-D3(BJ)": 7.97, "r²SCAN-D4": 8.01, "B2GP-PLYP-D3(BJ)": 7.91, "CCSD(T)": 7.93}, {"member": "HfCl2Br2", "ωB97M-V": 11.05, "PBE0-D3(BJ)": 10.69, "r²SCAN-D4": 10.5, "B2GP-PLYP-D3(BJ)": 10.94, "CCSD(T)": 11.1}], "agreement": {"margin": 0.05, "all methods": {"on_each_member's_sign": {"agree": 3, "disagree": 0}, "on_each_pair's_order": {"agree": 3, "disagree": 0}}, "PBE0-D3(BJ) against ωB97M-V": {"on_each_member's_sign": {"agree": 3, "disagree": 0}, "on_each_pair's_order": {"agree": 3, "disagree": 0}, "mean_difference": -0.183, "mean_absolute_difference_as_percent_of_the_mean_size": 2.0, "mean_absolute_difference_in_changes_between_members_as_percent_of_their_mean_size": 11.7}, "r²SCAN-D4 against ωB97M-V": {"on_each_member's_sign": {"agree": 3, "disagree": 0}, "on_each_pair's_order": {"agree": 3, "disagree": 0}, "mean_difference": -0.213, "mean_absolute_difference_as_percent_of_the_mean_size": 2.6, "mean_absolute_difference_in_changes_between_members_as_percent_of_their_mean_size": 19.2}, "B2GP-PLYP-D3(BJ) against ωB97M-V": {"on_each_member's_sign": {"agree": 3, "disagree": 0}, "on_each_pair's_order": {"agree": 3, "disagree": 0}, "mean_difference": -0.14, "mean_absolute_difference_as_percent_of_the_mean_size": 1.5, "mean_absolute_difference_in_changes_between_members_as_percent_of_their_mean_size": 6.2}, "CCSD(T) against ωB97M-V": {"on_each_member's_sign": {"agree": 3, "disagree": 0}, "on_each_pair's_order": {"agree": 3, "disagree": 0}, "mean_difference": -0.04, "mean_absolute_difference_as_percent_of_the_mean_size": 0.8, "mean_absolute_difference_in_changes_between_members_as_percent_of_their_mean_size": 5.8}}}, {"quantity": "the adiabatic ionisation energy, in eV", "methods_and_checks": ["Single points in PySCF, in a triple-zeta basis with diffuse functions (quadruple zeta for CCSD(T)), on ωB97X-D3(BJ) structures, with a shared spin–orbit shift and, unless the value is vertical, zero-point energy. A member may never have been made. Each ion has the lowest form that any start reached. Other isomers weren't searched for, and may lie lower. The check that follows covers only the members that are marked as within it. On 23 measured adiabatic ionisation energies of transition metals' compounds (small oxides, carbonyls, Cp compounds and three monofluorides), ωB97M-V is off by a mean of 0.22 eV (2.9%), which passes the limit of 5% that was set beforehand, as do its trends."], "members": [{"member": "HfCl2", "note": "In the reference determinant of CCSD(T), HfCl2 is a mixture of spins (⟨S²⟩ is 0.51, against 0.00 for a pure singlet), which makes CCSD(T) and B2GP-PLYP-D3(BJ) less sure.", "ωB97M-V": 7.66, "PBE0-D3(BJ)": 7.4, "r²SCAN-D4": 7.34, "B2GP-PLYP-D3(BJ)": 7.46, "CCSD(T)": 7.61}, {"member": "HfCl2Br", "ωB97M-V": 7.72, "PBE0-D3(BJ)": 7.68, "r²SCAN-D4": 7.71, "B2GP-PLYP-D3(BJ)": 7.67, "CCSD(T)": 7.73}, {"member": "HfCl2Br2", "ωB97M-V": 10.55, "PBE0-D3(BJ)": 10.4, "r²SCAN-D4": 10.4, "B2GP-PLYP-D3(BJ)": 10.55, "CCSD(T)": 10.65}], "agreement": {"margin": 0.05, "all methods": {"on_each_member's_sign": {"agree": 3, "disagree": 0}, "on_each_pair's_order": {"agree": 3, "disagree": 0}}, "PBE0-D3(BJ) against ωB97M-V": {"on_each_member's_sign": {"agree": 3, "disagree": 0}, "on_each_pair's_order": {"agree": 3, "disagree": 0}, "mean_difference": -0.15, "mean_absolute_difference_as_percent_of_the_mean_size": 1.7, "mean_absolute_difference_in_changes_between_members_as_percent_of_their_mean_size": 7.6}, "r²SCAN-D4 against ωB97M-V": {"on_each_member's_sign": {"agree": 3, "disagree": 0}, "on_each_pair's_order": {"agree": 3, "disagree": 0}, "mean_difference": -0.16, "mean_absolute_difference_as_percent_of_the_mean_size": 1.9, "mean_absolute_difference_in_changes_between_members_as_percent_of_their_mean_size": 10.7}, "B2GP-PLYP-D3(BJ) against ωB97M-V": {"on_each_member's_sign": {"agree": 3, "disagree": 0}, "on_each_pair's_order": {"agree": 3, "disagree": 0}, "mean_difference": -0.0833, "mean_absolute_difference_as_percent_of_the_mean_size": 1.0, "mean_absolute_difference_in_changes_between_members_as_percent_of_their_mean_size": 6.9}, "CCSD(T) against ωB97M-V": {"on_each_member's_sign": {"agree": 3, "disagree": 0}, "on_each_pair's_order": {"agree": 3, "disagree": 0}, "mean_difference": 0.02, "mean_absolute_difference_as_percent_of_the_mean_size": 0.6, "mean_absolute_difference_in_changes_between_members_as_percent_of_their_mean_size": 5.2}}}, {"quantity": "the adiabatic electron affinity, in eV", "methods_and_checks": ["Single points in PySCF, in a triple-zeta basis with diffuse functions (quadruple zeta for CCSD(T)), on ωB97X-D3(BJ) structures, with a shared spin–orbit shift and, unless the value is vertical, zero-point energy. A member may never have been made. Each ion has the lowest form that any start reached. Other isomers weren't searched for, and may lie lower. The check that follows covers only the members that are marked as within it. On 36 measured adiabatic electron affinities of transition metals' compounds (mostly oxides and carbonyls, with only two halides), ωB97M-V is off by a mean of 0.20 eV (9.8%), which passes the limit of 12% that was set beforehand, as do its trends."], "members": [{"member": "HfCl2", "note": "In the reference determinant of CCSD(T), HfCl2 is a mixture of spins (⟨S²⟩ is 0.51, against 0.00 for a pure singlet), which makes CCSD(T) and B2GP-PLYP-D3(BJ) less sure.", "ωB97M-V": 1.25, "PBE0-D3(BJ)": 1.28, "r²SCAN-D4": 1.24, "B2GP-PLYP-D3(BJ)": 1.35, "CCSD(T)": 1.35}, {"member": "HfCl2Br", "ωB97M-V": 1.35, "PBE0-D3(BJ)": 1.21, "r²SCAN-D4": 1.12, "B2GP-PLYP-D3(BJ)": 1.34, "CCSD(T)": 1.46}, {"member": "HfCl2Br2", "ωB97M-V": 1.28, "PBE0-D3(BJ)": 1.21, "r²SCAN-D4": 1.2, "B2GP-PLYP-D3(BJ)": 1.14, "CCSD(T)": 1.22}], "agreement": {"margin": 0.05, "all methods": {"on_each_member's_sign": {"agree": 3, "disagree": 0}, "on_each_pair's_order": {"agree": 0, "disagree": 2, "too_close_to_tell": 1}}, "PBE0-D3(BJ) against ωB97M-V": {"on_each_member's_sign": {"agree": 3, "disagree": 0}, "on_each_pair's_order": {"agree": 0, "disagree": 1, "too_close_to_tell": 2}, "mean_difference": -0.06, "mean_absolute_difference_as_percent_of_the_mean_size": 6.2, "mean_absolute_difference_in_changes_between_members_as_percent_of_their_mean_size": 170.0}, "r²SCAN-D4 against ωB97M-V": {"on_each_member's_sign": {"agree": 3, "disagree": 0}, "on_each_pair's_order": {"agree": 0, "disagree": 2, "too_close_to_tell": 1}, "mean_difference": -0.107, "mean_absolute_difference_as_percent_of_the_mean_size": 8.2, "mean_absolute_difference_in_changes_between_members_as_percent_of_their_mean_size": 220.0}, "B2GP-PLYP-D3(BJ) against ωB97M-V": {"on_each_member's_sign": {"agree": 3, "disagree": 0}, "on_each_pair's_order": {"agree": 1, "disagree": 0, "too_close_to_tell": 2}, "mean_difference": -0.0167, "mean_absolute_difference_as_percent_of_the_mean_size": 6.4, "mean_absolute_difference_in_changes_between_members_as_percent_of_their_mean_size": 240.0}, "CCSD(T) against ωB97M-V": {"on_each_member's_sign": {"agree": 3, "disagree": 0}, "on_each_pair's_order": {"agree": 2, "disagree": 0, "too_close_to_tell": 1}, "mean_difference": 0.05, "mean_absolute_difference_as_percent_of_the_mean_size": 7.0, "mean_absolute_difference_in_changes_between_members_as_percent_of_their_mean_size": 170.0}}}, {"quantity": "the peak of the total cross section for ionisation by electrons, in Å²", "methods_and_checks": ["The binary-encounter-Bethe (BEB) model, on PySCF's Hartree–Fock orbitals with its threshold moved to DFT's ionisation energy, or on G₀W₀'s levels from ωB97X-D3(BJ). Both have core potentials beyond Ne. On 1 measured peak cross section of a transition metal's compound, BEB on Hartree–Fock's levels is off by 0.30 Å² (2.0%), but that is too few to judge."], "members": [{"member": "HfCl2", "note": "In the reference determinant of CCSD(T), HfCl2 is a mixture of spins (⟨S²⟩ is 0.51, against 0.00 for a pure singlet), which makes CCSD(T) and B2GP-PLYP-D3(BJ) less sure.", "BEB on Hartree–Fock's levels": 11.0, "BEB on G₀W₀'s levels": 12.1}, {"member": "HfCl2Br", "BEB on Hartree–Fock's levels": 13.8, "BEB on G₀W₀'s levels": 15.4}, {"member": "HfCl2Br2", "BEB on Hartree–Fock's levels": 16.6, "BEB on G₀W₀'s levels": 18.8}], "agreement": {"BEB on G₀W₀'s levels against BEB on Hartree–Fock's levels": {"on_each_member's_sign": {"agree": 3, "disagree": 0}, "on_each_pair's_order": {"agree": 3, "disagree": 0}, "mean_difference": 1.63, "mean_absolute_difference_as_percent_of_the_mean_size": 11.8, "mean_absolute_difference_in_changes_between_members_as_percent_of_their_mean_size": 19.6}}}, {"quantity": "the mean static electronic polarisability, in Å³", "methods_and_checks": ["ωB97M-V without its VV10 term, in PySCF, with all electrons in x2c-TZVPPall and diffuse functions. The polarisability is the electronic part alone, from the dipole in small static fields. The check that follows covers only the members that are marked as within it. On 16 measured polarisabilities (of hydrides, halides, three metallocenes and OsO4), ωB97M-V is off by a mean of 0.31 Å³ (3.6%), which passes the limit of 6% that was set beforehand, as do its trends."], "members": [{"member": "HfCl2", "note": "In the reference determinant of CCSD(T), HfCl2 is a mixture of spins (⟨S²⟩ is 0.51, against 0.00 for a pure singlet), which makes CCSD(T) and B2GP-PLYP-D3(BJ) less sure.", "ωB97M-V": 12.6}, {"member": "HfCl2Br", "ωB97M-V": 13.7}, {"member": "HfCl2Br2", "ωB97M-V": 16.2}]}]}